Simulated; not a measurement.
{"formula": "TaNiIrGa", "space_group": "I-4m2", "property": "magnetic ground state among collinear orders", "method": {"name": "r²SCAN", "program": "dft", "known_error": "On metals of V to Ni other than oxides and halides in our tests, it told rightly whether a magnet has a net moment or is an antiferromagnet in 82 of 96, made strong magnets' net moments 14% too large on average, and gave moments to 13 of 22 that have no magnetic order. Its competing phases and elements may have used any of our builds. Put on one zero, their energies agreed within 0.13 meV per atom in nine of ten, but about one magnetic run in fifty ended in another state."}, "notes": ["The moments are spins alone, and a site's is that within a sphere whose radius is about 0.4 of its atom's shortest bond.", "The values with spin–orbit coupling rest on a further run, with no atom moved and the spins started along c. All the others leave it out.", "The polarisation is averaged over about 0.1 eV.", "Moments that are too large can reverse the polarisation's sign, as they do in iron.", "In our tests r²SCAN made most magnetic metals' net moments too large, a few by over half. A weak moment can be several times too large, and even a large one may not be real."], "caution": "Some of these results are doubtful; see the notes after them.", "structure": {"cell": {"a": 4.017, "c": 7.048}, "sites": [["Ta", "2a", 0, 0, 0], ["Ni", "2c", 0, 0.5, 0.25], ["Ir", "2d", 0, 0.5, 0.75], ["Ga", "2b", 0, 0, 0.5]], "relaxed_in": "r²SCAN", "starting_structure": "a calculated one from the Alexandria database"}, "values": {"magnetic_order": "ferromagnetic", "kind_of_order_is_decided_in_this_method": true, "net_moment_μB_per_formula_unit": 1.01, "magnetisation_T": 0.21, "site_moments_μB": {"Ta": 0.13, "Ni": 0.65, "Ir": 0.16, "Ga": 0.03}, "spin_polarisation_at_fermi_level_percent": 5, "with_spin_orbit": {"sizes_of_spin_moments_μB": {"Ni": 0.64, "Ir": 0.16}, "net_spin_moment_μB_per_formula_unit": 0.99}, "without_it_on_the_same_k_points": {"sizes_of_spin_moments_μB": {"Ni": 0.65, "Ir": 0.16}, "net_spin_moment_μB_per_formula_unit": 1.01}, "list_of_orders": [{"order": "parallel spins", "energy_meV_per_magnetic_atom": 0}, {"order": "spins opposed in none of the Ni–Ni pairs at 4.02 Å, half at 4.53 Å and all at 7.05 Å", "energy_meV_per_magnetic_atom": 24}, {"order": "spins opposed in all of the Ni–Ni pairs at 4.02 Å, half at 4.53 Å and none at 7.05 Å", "energy_meV_per_magnetic_atom": 30}, {"order": "spins opposed in all of the Ni–Ni pairs at 4.02 Å, half at 4.53 Å and all at 7.05 Å", "energy_meV_per_magnetic_atom": 33}]}, "ground_state": {"method": "r²SCAN", "program": "dft", "energy_above_hull_meV_per_atom": 34}, "notes_on_the_results": {"notes": ["By their coarse meshes of k-points, the list's energies can be several meV off.", "This is the lowest state found from eight collinear starts. The list's distances and energies, per Ni, are from rougher runs with fewer k-points, on the structure relaxed from parallel spins. With the two compared states relaxed and with the full k-points, the best other state of short period (spins opposed in all of the pairs at 4.02 Å, half at 4.53 Å and none at 7.05 Å) lies 31 meV per Ni higher. An order that turns over less often, as with two layers up and two down, or unevenly, as with one spin in four, lies closer to parallel spins, at +24 meV per Ni in the rougher runs, but isn't counted as the best other state. The list leaves out further states, from +44 up."]}}